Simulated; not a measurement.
{"title": "Diffusion of Ti through NbSi₂, by Nb vacancies", "series": ["Guests in NbSi₂, on the Nb site", "Ti in silicides, on a metal's site"], "method": "Plane-wave PAW DFT in our DFT code, in a neutral periodic cell of the ideal crystal, of fixed size, at 0 K, with no zero-point energy or spin–orbit coupling. The learned potential PET-OMat-S 1.0 proposed starting structures, and gives none of the values. r²SCAN relaxed them with quicker settings: a 2×2×2 k-mesh, a smearing of 0.2 eV, coarser grids, larger cores for a host's late metals, and plane waves that fade out around 390 eV. r²SCAN's energies are single points at those structures, on a 5×5×5 mesh (interpolated from a coarser one) with that cutoff at 390 eV and a search for lower electronic and magnetic states, and are extrapolated from a smearing of 0.1 eV to none. PBEsol, RPBE and optB86b-vdW gave single points on the coarse mesh, with spin only where r²SCAN has moments and with those structures stretched to each one's own lattice, and take r²SCAN's correction for the mesh.", "search": "The potential found 15 forms and tried 57 paths between them. r²SCAN then made 16 relaxations, screened the saddles that could matter by single points, and made 7 climbing-image elastic bands, from bent starts. No saddle's vibrations were calculated. The search allows one vacancy, within 5.9 Å of the guest, and at most one host atom on a wrong site, so it leaves out clusters of vacancies. This is diffusion through the perfect lattice, while in a real film grain boundaries are often much faster.", "definitions": "The migration barrier is the highest saddle of the lowest path found on which the guest can travel without end, over the defect's lowest form. The pair has to travel as a whole, so the vacancy must also get round the guest, or leave it and come back. A binding energy is positive where the two attract. The activation energies are the highest saddle over the lone guest on its site, with and without the cost of making the vacancy, and hold at low temperature while few guests are paired. But where a vacancy costs less than the binding energy, most guests on these sites are paired in equilibrium, so the one with equilibrium vacancies counts from the pair, and equals the migration barrier. Clusters aren't allowed for. A guest that prefers another sort of site has to pay that difference too. A removed host atom goes to a reservoir at either of two limits. Each is where the host meets that pure element (body-centred cubic Nb; diamond-cubic Si) or, if that comes first, where the other element's vacancies cost nothing. Each method has its own limits, which are named as in r²SCAN. These are outer bounds, which ignore antisites, the host's other compounds and any that the guest would form. A relaxation volume is by how much the defect would swell the crystal at a fixed shape (which the bulk modulus also assumes), and directions are on the conventional cell's three axes.", "known_errors": "Against measurements, the main method's activation energies with equilibrium vacancies, taken at a pure element's chemical potential or midway between the two and not at these records' narrower limits, were 51% off on average (2.25 eV, and at worst 101% too high, for Mo in MoSi₂) for 10 cases in TiC, ZrC, NbC, NiAl, MoSi₂, TiSi₂, CoSi₂ and TiN, and 9 were too high. That misses our mark for the values. The other functionals erred alike. The cell's size and the search's limits explain a part. The rest, which wasn't tested, is probably that real samples are off stoichiometry, and diffuse by clusters of defects or along boundaries. So diffusion in a real film may be many decades faster. The barrier wasn't checked apart from the other terms. In tests, a final mesh 1.6 times as dense moved 9 barriers by 0.01 eV on average (0.4% of their size, and 0.03 eV at most), and 21 vacancies' formation energies by 0.03 eV on average (1.4% of their size, and 0.13 eV at most). Cells of twice the size moved 14 barriers by 0.09 eV on average (3.0% of their size, and 0.39 eV at most), and 12 vacancies' formation energies by 0.07 eV on average (2.3% of their size, and 0.29 eV at most). VASP in our DFT code's place moved 7 barriers by 0.01 eV on average (0.3% of their size, and 0.02 eV at most), and 4 vacancies' formation energies by 0.01 eV on average (0.3% of their size, and 0.02 eV at most). The search can miss a lower path or form. Of 53 routes that a test searched again, twice as hard and with other potentials, 4 ended with a saddle or a resting form over 0.1 eV lower, and 2 with one that much higher, by up to 23% of the barrier. Binding energies are less sure in proportion. The denser mesh moved 7 of them by 0.03 eV on average (9% of their size, and 0.06 eV at most), and the larger cells moved 10 by 0.04 eV (10%, and 0.14 eV at most).", "doubts": ["Some of these results are doubtful; see the notes after them."], "host": {"name": "NbSi₂", "structure": "CrSi₂ type", "space_group": "P6_222 (180)", "r²SCAN lattice constants, Å": [4.795, 4.795, 6.582], "r²SCAN bulk modulus, GPa": 185, "supercell": "162 sites, at least 13.16 Å from their images", "formation energy, eV per atom": {"r²SCAN": -0.54, "PBEsol": -0.66, "RPBE": -0.53, "optB86b-vdW": -0.53}, "r²SCAN mean Bader charges, e": {"Nb": 0.9, "Si": -0.45}, "r²SCAN chemical potentials, in eV from the pure elements'": {"Nb-rich": {"Nb": 0.0, "Si": -0.8}, "Si-rich": {"Nb": -1.61, "Si": 0.0}}}, "values": {"migration barrier, eV": {"r²SCAN": 4.73, "PBEsol": 4.79, "RPBE": 4.52, "optB86b-vdW": 4.58}, "vacancy's formation energy, eV": {"against pure Nb": {"r²SCAN": 3.97, "PBEsol": 3.84, "RPBE": 3.58, "optB86b-vdW": 3.65}, "Nb-rich": {"r²SCAN": 3.97, "PBEsol": 3.84, "RPBE": 3.58, "optB86b-vdW": 3.65}, "Si-rich": {"r²SCAN": 2.36, "PBEsol": 1.87, "RPBE": 2.0, "optB86b-vdW": 2.05}}, "activation energy with equilibrium vacancies, eV": {"Nb-rich": {"r²SCAN": 8.66, "PBEsol": 8.6, "RPBE": 8.06, "optB86b-vdW": 8.2}, "Si-rich": {"r²SCAN": 7.06, "PBEsol": 6.62, "RPBE": 6.48, "optB86b-vdW": 6.6}}, "binding energy of the lowest pair, eV": {"r²SCAN": 0.04, "PBEsol": 0.03, "RPBE": 0.03, "optB86b-vdW": 0.03}, "activation energy at a fixed concentration of vacancies, eV": {"r²SCAN": 4.69, "PBEsol": 4.76, "RPBE": 4.48, "optB86b-vdW": 4.55}, "r²SCAN binding energy of a pair 4.79 Å apart, eV": 0.0, "the path's highest hop that moves the guest": {"in which": "the guest moves 3.33 Å", "its top over the lowest pair, eV": {"r²SCAN": 4.21, "PBEsol": 4.23, "RPBE": 3.97, "optB86b-vdW": 4.07}}, "directions": "That barrier is for travel along [0 0 1] or any equivalent. A vacancy that goes further than 5.9 Å from the guest wasn't tried, and might open more directions at that barrier.", "migration barrier in all three dimensions (an upper bound), eV": {"r²SCAN": 5.11, "PBEsol": 5.06, "RPBE": 4.81, "optB86b-vdW": 4.89}, "agreement": "r²SCAN, PBEsol, RPBE and optB86b-vdW put the migration barrier from 4.52 to 4.79 eV, a spread of 6% of r²SCAN's value."}, "rates": {"about": "Each is log₁₀ of a rate in s⁻¹, as ν exp(−E/kT) with that functional's energy. ν is 4.8 THz, the frequency in a sine-shaped well of the limiting hop's r²SCAN height, length and mass. That leaves out the entropy and the number of equivalent hops, which can add two or more decades, and an error of 0.1 eV is 0.75 decades at 400 °C.", "one pair's passages over the highest saddle": {"100 °C": {"r²SCAN": -51.2, "PBEsol": -52.0, "RPBE": -48.3, "optB86b-vdW": -49.1}, "400 °C": {"r²SCAN": -22.7, "PBEsol": -23.2, "RPBE": -21.1, "optB86b-vdW": -21.6}, "800 °C": {"r²SCAN": -9.5, "PBEsol": -9.8, "RPBE": -8.5, "optB86b-vdW": -8.8}}}, "the lowest form, in r²SCAN": {"form": "The guest is on a site of Nb, 0.04 Å from its centre. Empty site: Nb (4.7 Å from the guest).", "guest's nearest atoms' distances, Å": {"Si": [2.59, 2.59, 2.59, 2.61, 2.71, 2.71, 2.72, 2.81, 2.82, 2.86], "Nb": [3.22, 3.23, 3.24, 3.27]}, "guest's Bader charge, e": 1.29, "guest's Bader volume, Å³": 9.9, "guest's moment, μB": 0.0, "relaxation volume, Å³": -5.9, "atoms around the guest (x y z from it, Å)": "Si 1.23 -0.67 -2.17; Si -1.21 -0.67 2.19; Si 1.24 0.63 2.19; Si -1.28 0.66 -2.18; Si -2.36 -1.32 0.02; Si 2.40 1.27 0.01; Si 2.38 -1.32 0.00; Si 0.01 2.81 0.01; Si -2.45 1.40 -0.07; Si 0.02 -2.86 0.01; Nb -1.17 2.04 2.20; Nb 1.22 2.05 -2.18; Nb -1.18 -2.08 -2.18; Nb 1.21 -2.10 2.20"}, "the highest saddle, in r²SCAN": {"on a hop in which": "an atom of Nb moves 3.3 Å", "that atom's nearest atoms' distances, Å": {"Si": [2.39, 2.39, 2.56, 2.57, 2.75, 2.78]}, "guest's nearest atoms' distances, Å": {"Si": [2.58, 2.58, 2.6, 2.61, 2.7, 2.74, 2.75, 2.75, 2.79, 2.84], "Nb": [3.19, 3.22, 3.26, 3.3]}, "guest's Bader charge, e": 1.28, "guest's Bader volume, Å³": 9.8, "guest's moment, μB": 0.0, "relaxation volume, Å³": 3.4, "atoms around the guest (x y z from it, Å)": "Si 1.16 -0.70 -2.20; Si 1.18 0.67 2.20; Si -1.25 -0.67 2.17; Si -1.28 0.62 -2.18; Si 2.36 -1.31 -0.05; Si -2.43 1.26 -0.02; Si 2.41 1.33 0.04; Si -2.41 -1.33 0.00; Si -0.04 2.79 0.01; Si -0.03 -2.84 -0.02; Nb 1.13 2.03 -2.19; Nb 1.19 -2.07 2.17; Nb -1.29 2.05 2.18; Nb -1.26 -2.11 -2.21"}, "path": {"about": "Energies here are r²SCAN's with the quicker settings, over form A, which is the lowest with the final ones. These hops can be repeated without end, and each round advances the guest by 2.19 Å along [0 0 1] on average.", "forms": {"A": {"energy, eV": 0.0, "form": "The guest is on a site of Nb, 0.04 Å from its centre. Empty site: Nb (4.7 Å from the guest)."}, "B": {"energy, eV": 0.03, "form": "The guest is on a site of Nb, 0.02 Å from its centre. Empty site: Nb (4.8 Å from the guest)."}, "C": {"energy, eV": 0.03, "form": "The guest is on a site of Nb, 0.0 Å from its centre. Empty site: Nb (4.8 Å from the guest)."}, "D": {"energy, eV": 0.13, "form": "The guest is on a site of Nb, 0.04 Å from its centre. Empty site: Nb (3.3 Å from the guest)."}}, "hops": [{"from": "A", "to": "B", "in which": "an atom of Nb moves 3.3 Å", "top, eV": 4.79}, {"from": "B", "to": "A", "in which": "an atom of Nb moves 3.3 Å", "top, eV": 4.79}, {"from": "A", "to": "C", "in which": "an atom of Nb moves 3.31 Å", "top, eV": 4.66}, {"from": "C", "to": "D", "in which": "an atom of Nb moves 3.31 Å", "top, eV": 4.76}, {"from": "D", "to": "D", "in which": "the guest moves 3.33 Å", "top, eV": 4.22}, {"from": "D", "to": "C", "in which": "an atom of Nb moves 3.31 Å", "top, eV": 4.76}, {"from": "C", "to": "A", "in which": "an atom of Nb moves 3.31 Å", "top, eV": 4.66}]}, "notes_on_the_results": {"doubts": ["A host atom's hop limits the path, and atoms can take wrong sites well under its top. Cycles with two host atoms on wrong sites weren't tried, so the barrier is an upper bound."]}, "run_times": ["r²SCAN relaxation of the perfect supercell, in our DFT code (162 atoms): 75 s on 16 vCPUs (AMD EPYC).", "r²SCAN single points at the full cutoff, on the fine mesh with a search for lower electronic states, and on the coarse mesh, in our DFT code, 11 runs (161 to 162 atoms): 33 to 49 s each on one H100.", "single points in PBEsol, RPBE, optB86b-vdW, in our DFT code, 4 runs (161 to 162 atoms): 13 to 67 s each on one H100.", "relaxations of a reference crystal or molecule in each functional, in our DFT code, 8 runs (1 to 9 atoms): 5 to 38 s each on 8 vCPUs (AMD EPYC).", "a search for forms and paths with the learned potential PET-OMat-S 1.0, which only proposes structures (161 atoms): 762 s on 8 vCPUs (AMD EPYC).", "a stretch of the search for the lowest path, which is many r²SCAN relaxations and elastic bands, in our DFT code (161 atoms): 303 s on one H100.", "a search for single sites' forms with the learned potential PET-OMat-S 1.0, which only proposes structures, 2 runs (161 to 162 atoms): 106 to 411 s each on 4 vCPUs (AMD EPYC, Intel Xeon).", "r²SCAN relaxations of one site, in our DFT code, 2 runs (161 to 162 atoms): 396 to 922 s each on 8 vCPUs (AMD EPYC, Intel Xeon Platinum 8375C)."]}